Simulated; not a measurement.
{"formula": "BiIn2CrO6", "space_group": "R3", "property": "refractive index and optical absorption", "method": {"name": "r²SCAN+U by independent particles, moved to HSE06's gap, without excitons, local fields, phonons or spin–orbit coupling", "program": "dft", "known_error": "We have no test on magnets, and in our tests on 54 other crystals with direct gaps over 1.2 eV, it missed the refractive index measured below the gap by 3% on average."}, "notes": ["In a magnet one shift for all transitions is crude, and those within an ion's own shell, which colour many such crystals, are missing. If p, d or f levels of Bi form a band edge, spin–orbit coupling mixes them, which can brighten a weak or forbidden transition, though not one that parity forbids.", "Spin–orbit coupling, which is left out, narrows the band gap by an estimated 0.27 eV, and may move the onsets by as much.", "The onsets share the error of HSE06's gap. In our tests on 44 magnetic insulators of 3d metals, HSE06 missed the measured gap, mostly an edge of absorption, by 0.7 eV on average, and was usually too wide.", "The remaining notes are on the crystal's structure and ground state.", "In our tests on oxides, the gap in r²SCAN with a U missed measured ones by 0.5 eV on average, and was about as often too wide as too narrow.", "With spin–orbit coupling a gap in r²SCAN+U is usually too narrow, so it needn't be nearer the real one than the gap without.", "r²SCAN+U can choose the wrong magnetic order, or give one to a crystal that really has none."], "structure": {"cell": {"a": 5.516, "c": 14.617}, "sites": [["Bi", "3a", 0, 0, 0], ["In", "3a", 0, 0, 0.2158], ["In", "3a", 0, 0, 0.7292], ["Cr", "3a", 0, 0, 0.521], ["O", "9b", 0.0059, 0.6487, 0.7874], ["O", "9b", 0.0732, 0.3792, 0.278]], "relaxed_in": "r²SCAN+U (U = 1 eV on Cr)", "starting_structure": "a calculated one from the Alexandria database"}, "values": {"refractive_index_at_long_wavelengths": 2.26, "electronic_permittivity": 5.12, "refractive_index_at_589_nm": 2.36, "refractive_index_at_589_nm_by_polarisation": {"across c": 2.37, "along c": 2.34}, "birefringence_at_long_wavelengths": 0.041, "birefringence_at_589_nm": 0.037, "abbe_number": 16, "onset_of_direct_absorption_at_1_per_μm_eV": 3.5, "onset_above_band_gap_eV": 0.0, "onset_of_direct_absorption_at_10_per_μm_eV": 3.62, "direct_absorption_at_589_nm_per_μm": 0, "efficiency_of_an_ideal_solar_cell_0.5_μm_thick_by_direct_absorption_percent": 1.3}, "ground_state": {"method": "r²SCAN+U", "program": "dft", "energy_above_hull_meV_per_atom": 98, "magnetic_order": "antiferromagnetic"}, "notes_on_the_results": {"notes": ["Every transition is moved up by 0.77 eV, which makes the least direct gap 3.50 eV, as in HSE06. That is also its band gap.", "The transition across r²SCAN+U's least direct gap is weak: its Kane energy 2|p|²/m is 0.54 eV, as a mean over polarisations (0.00 across c and 1.6 along c). The first transition at that point whose mean Kane energy is 1 eV or more lies 1.52 eV higher.", "The polarisations' onsets lie close together: their spread, from where one reaches 1 per μm to where all do, is 0.02 eV.", "Up to 10 eV, the mean ε₂, smoothed by 0.1 eV, has peaks of 3.7 at 4.6 eV and 6.6 at 6.1 eV."]}, "run_times": {"this_property": ["HSE06 single point with band energies (20 atoms, 32 k-points, bands at 1 k-point, spin-polarised): 38 s on 16 vCPUs (AMD EPYC).", "r²SCAN+U single point with independent-particle optics (20 atoms, 196 k-points, 158 bands, k·p interpolation between the k-points, spin-polarised): 68 s on 16 vCPUs (AMD EPYC).", "r²SCAN+U single point with independent-particle optics (20 atoms, 196 k-points, 1 k-point for the optics, 41 empty bands, spin-polarised): 54 s on 16 vCPUs (AMD EPYC).", "Together these used 43 vCPU-minutes."]}}